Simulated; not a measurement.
{"formula": "LaZr3N4", "space_group": "P6_3/mmc", "property": "relaxed structure and formation energy", "method": {"name": "r²SCAN", "program": "dft", "known_error": "On compounds other than oxides and halides in our tests, it missed measured formation enthalpies by 0.06 eV per atom and volumes by 1.6% on average. Its competing phases and elements may have used any of our builds. Put on one zero, their energies agreed within 0.13 meV per atom in nine of ten, but about one magnetic run in fifty ended in another state."}, "notes": ["A learned potential took the relaxation's first steps, and DFT finished it. No distortion of lower symmetry was looked for, except any that an order of spins or orbitals brings, so the crystal may be unstable against one.", "The hull is built from a list of measured and predicted phases of these elements, in the same method. Most of those were relaxed by a learned potential and then loosely by DFT, which in a few left the potential's cell as it was.", "In our tests the cohesive energies of 22 transition metals missed by 0.4 eV per atom on average, and a compound carries its elements' errors in proportion.", "The states at the Fermi level are averaged over about 0.1 eV.", "A label such as Zr1 counts that element's sites, in the structure's order.", "The formation energy is relative to double hcp La, ω-Zr (lower in r²SCAN than its usual form) and N₂ molecules.", "Our list of phases has no other structure of this formula, so none was compared."], "values": {"formation_energy_eV_per_atom": -1.835, "energy_above_hull_meV_per_atom": 21, "cohesive_energy_eV_per_atom": 6.85, "band_gap_eV": 0.0, "states_at_fermi_level_per_eV_per_atom": 0.31, "unenhanced_sommerfeld_coefficient_mJ_per_K2_per_mol_of_atoms": 0.72, "density_g_per_cm3": 7.34, "volume_Å3_per_atom": 13.26, "magnetic_order": "none", "dimensions_of_bonding": 3, "is_polar": false, "nearest_neighbours_Å": {"Zr–N": 2.25, "La–N": 2.61}, "neighbours": {"La": "6 N at 2.61 Å, 6 La at 3.30 Å and 6 Zr at 3.53 Å [LaN₆ trigonal prism]", "Zr1": "6 N at 2.31 Å and 12 Zr (6 at 3.26 and 6 at 3.30 Å) [ZrN₆ octahedron]", "Zr2": "6 N (3 at 2.25 and 3 at 2.33 Å), 9 Zr (3 at 3.26 and 6 at 3.30 Å) and 3 La at 3.53 Å [ZrN₆ octahedron, angles 88 to 94°]", "N1": "3 Zr at 2.25 Å and 3 La at 2.61 Å", "N2": "6 Zr (3 at 2.31 and 3 at 2.33 Å)"}, "lowest_mixture_of_other_formulas": [{"formula": "ZrN", "space_group": "P6_3/mmc", "share_of_atoms": 0.5, "formation_energy_eV_per_atom": -1.953, "structure_is_from": "our own calculations"}, {"formula": "LaZrN2", "space_group": "R-3m", "share_of_atoms": 0.5, "formation_energy_eV_per_atom": -1.759, "structure_is_from": "Alexandria"}], "energy_above_that_mixture_meV_per_atom": 21}, "structure": {"cell": {"a": 3.302, "c": 22.468}, "sites": [["La", "2c", "1/3", "2/3", 0.25], ["Zr", "2a", 0, 0, 0], ["Zr", "4f", "1/3", "2/3", 0.6179], ["N", "4e", 0, 0, 0.1709], ["N", "4f", "1/3", "2/3", 0.058]], "relaxed_in": "r²SCAN", "before_relaxation": {"source": "a calculated one from the Alexandria database", "space_group": "P6_3/mmc", "cell": {"a": 3.329, "c": 22.411}, "sites": [["La", "2c", "1/3", "2/3", 0.25], ["Zr", "2a", 0, 0, 0], ["Zr", "4f", "1/3", "2/3", 0.6179], ["N", "4e", 0, 0, 0.1727], ["N", "4f", "1/3", "2/3", 0.0584]]}}, "notes_on_the_results": {"notes": ["Through its 6 N, La shares edges with 6 La and 6 Zr, and corners with 6 Zr. Through its 6 N, Zr1 shares edges with 12 Zr, and corners with 6 Zr (Zr–N–Zr 179°). Through its 6 N, Zr2 shares edges with 3 La and 9 Zr, and corners with 3 La and 3 Zr (Zr–N–Zr 179°).", "The ZrN in the mixture lies 16 meV per atom below a measured form, which is in space group Fm-3m (COD 1538058).", "No lower state came from starting with parallel spins."]}, "run_times": {"relaxation_and_ground_state": ["The learned potential PET-MAD, first guess at the structure, which DFT may not use (16 atoms): 14 s on 4 vCPUs (AMD EPYC).", "r²SCAN single point, 5 runs (16 atoms): from 10 s (242 k-points, light settings) to 21 s (242 k-points, spin-polarised, light settings) on 4 vCPUs (AMD EPYC), summing to 84 s.", "r²SCAN relaxation (16 atoms, 242 k-points, 6 steps): 11 s on 16 vCPUs (AMD EPYC).", "r²SCAN single point with band energies (16 atoms, 288 k-points, bands at 106 k-points): 13 s on 16 vCPUs (AMD EPYC).", "Together these used 13 vCPU-minutes."]}}